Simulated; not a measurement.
{"formula": "Sr3Ca2(PO4)3F", "space_group": "P1", "property": "effective masses", "method": {"name": "r²SCAN without spin–orbit coupling or phonons, as the bare bands' conductivity masses, averaged over each edge's carriers at 300 K", "program": "The DFT code and BoltzTraP2 26.3.1", "known_error": "We have no test on bands as narrow as its holes', whose masses depend strongly on the functional, and whose real carriers often hop as small polarons, while in our tests the electrons' masses of 12 semiconductors were 8% off HSE06's."}, "notes": ["A carrier's mass is the harmonic mean over directions.", "The distance to the next band is the least at one k-point, among the states within 0.1 eV of the edge.", "A density-of-states mass gives the effective density of states at 300 K, and can lie under the conductivity mass where a band isn't parabolic.", "The remaining notes are on the crystal's structure and ground state.", "The gap in r²SCAN is typically 20 to 30% too narrow, by our tests."], "structure": {"cell": {"a": 7.127, "b": 9.553, "c": 9.577, "alpha": 119.84, "beta": 90.12, "gamma": 90.12}, "sites": [["Sr", "1a", 0, 0, 0], ["Sr", "1a", -0.002, 0.7781, 0.2656], ["Sr", "1a", 0.2501, 0.3508, 0.92], ["Sr", "1a", 0.4962, 0.0334, 0.4917], ["Sr", "1a", 0.7506, 0.6848, 0.5826], ["Sr", "1a", 1.0061, 0.2757, 0.4914], ["Ca", "1a", 0.2522, 0.6954, 0.5829], ["Ca", "1a", 0.5054, 0.2616, 0.2432], ["Ca", "1a", 0.5008, 0.7635, 0.994], ["Ca", "1a", 0.7469, 0.3535, 0.9189], ["P", "1a", -0.0004, 0.0522, 0.6542], ["P", "1a", 0.005, 0.6193, 0.8806], ["P", "1a", 0.0064, 0.3863, 0.2226], ["P", "1a", 0.5064, 0.4157, 0.6178], ["P", "1a", 0.504, 0.9861, 0.8508], ["P", "1a", 0.5019, 0.6465, 0.2801], ["O", "1a", 0.0198, 0.6769, 0.7566], ["O", "1a", 0.0149, 0.869, 0.5892], ["O", "1a", 0.0248, 0.5103, 0.4036], ["O", "1a", 0.1804, 0.1174, 0.6188], ["O", "1a", 0.1857, 0.2828, 0.1603], ["O", "1a", 0.1832, 0.6658, 0.9867], ["O", "1a", 0.3284, 0.7566, 0.33], ["O", "1a", 0.3489, 0.3248, 0.4947], ["O", "1a", 0.3318, 0.9356, 0.9125], ["O", "1a", 0.4872, 0.9054, 0.6659], ["O", "1a", 0.471, 0.5995, 0.7086], ["O", "1a", 0.4881, 0.5436, 0.3636], ["O", "1a", 0.519, 0.1717, 0.9325], ["O", "1a", 0.5203, 0.3526, 0.7376], ["O", "1a", 0.5144, 0.5408, 0.0955], ["O", "1a", 0.6864, 0.3828, 0.5182], ["O", "1a", 0.6777, 0.9141, 0.8879], ["O", "1a", 0.6766, 0.7552, 0.3469], ["O", "1a", 0.8352, 0.0873, 0.572], ["O", "1a", 0.8383, 0.2729, 0.1941], ["O", "1a", 0.8341, 0.6983, 0.9914], ["O", "1a", 0.9708, 0.1429, 0.8384], ["O", "1a", 0.9821, 0.434, 0.7945], ["O", "1a", 0.9772, 0.4742, 0.1255], ["F", "1a", 0.0531, 0.0189, 0.256], ["F", "1a", 0.5343, 0.0112, 0.2254]], "relaxed_in": "r²SCAN", "starting_structure": "a calculated one from the Materials Project"}, "values": {"electron_mass_mₑ": 0.52, "electron_masses_by_direction_mₑ": {"at 8° from b": 0.53, "across that direction": 0.52}, "electron_density_of_states_mass_mₑ": 0.51, "effective_density_of_conduction_states_at_300_K_per_cm3": 9.2e+18, "conduction_bottom_at": "Γ", "distance_to_the_next_conduction_band_eV": 0.85, "hole_mass_mₑ": 20, "hole_masses_by_direction_mₑ": {"at 12° from a": 10, "at 16° from b": 33, "at 10° from the normal to the ab plane": 40}, "hole_density_of_states_mass_mₑ": 12, "effective_density_of_valence_states_at_300_K_per_cm3": 1.1e+21, "valence_top_at": "Γ", "distance_to_the_next_valence_band_eV": 0.01}, "ground_state": {"method": "r²SCAN", "program": "dft", "energy_above_hull_meV_per_atom": 4, "magnetic_order": "none"}, "run_times": {"this_property": ["r²SCAN single point with band energies, 6 runs (42 atoms, 24 k-points): from 18 s (bands at 1 k-point) to 3.9 min (bands at 320 k-points) on 16 vCPUs (AMD EPYC), summing to 13 min.", "BoltzTraP2, band interpolation and Boltzmann transport (42 atoms, 14 bands, 393 irreducible k-points): 6 s on 4 vCPUs (Intel Xeon).", "Together these used 3.5 vCPU-hours."]}}